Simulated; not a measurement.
{"formula": "Hf4BN3", "space_group": "Pm-3m", "property": "surface energy and work function", "of": {"face": "(2 1 0)", "terminations": ["Hf2N2, with Hf2BN at 1.03 Å beneath it as cut", "Hf2BN, with Hf2N2 at 1.03 Å beneath it as cut"]}, "method": {"name": "r²SCAN on a slab", "program": "dft", "known_error": "In our r²SCAN tests, work functions were 0.2 eV too low on average and up to 0.7 (37 faces of 16 crystals), and five elements' mean surface energies within 21% of measurement; compounds' are untested."}, "notes": ["The surface stress is rough: in our test on one face of a metal, it went from 0.8 to 1.9 N/m with the mesh and the thickness.", "The cut breaks 42.4 Hf–Hf (3.25 Å), 19.1 Hf–N (2.30 Å) and 6.4 Hf–B (2.30 Å) bonds per nm², for the two new faces together.", "The slab's two sides differ, so its energy and stress are their means, and any pair of numbers is in the order of the terminations.", "The slab is bare and stoichiometric. A learned potential (PET-OMat) chose its cut and starting positions, from which r²SCAN relaxed it, with its middle held. A reconstruction may have been missed, and no other thickness was tried.", "The values leave out spin–orbit coupling."], "values": {"mean_surface_energy_J_per_m2": 2.48, "work_function_eV": [2.55, 3.25], "mean_tensile_surface_stress_averaged_over_directions_N_per_m": 1.5, "outer_atoms_move_out_from_slab_middle_A": [{"Hf": -0.17, "N": {"least": -0.18, "greatest": -0.07}}, {"Hf": -0.1, "B": 0.12, "N": -0.06}]}, "structure": {"cell": {"a": 4.592}, "sites": [["Hf", "1a", 0, 0, 0], ["Hf", "3c", 0, 0.5, 0.5], ["B", "1b", 0.5, 0.5, 0.5], ["N", "3d", 0.5, 0, 0]], "relaxed_in": "r²SCAN", "starting_structure": "a calculated one, made by putting other elements into a structure from the Materials Project or the Crystallography Open Database and relaxing it with the learned potential PET-OMat", "slab": {"atoms": 40, "thickness_A": 10.3, "surface_cell": {"a": 4.59, "b": 10.27, "gamma": 90.0}}}, "ground_state": {"method": "r²SCAN", "program": "dft", "energy_above_hull_meV_per_atom": 0, "magnetic_order": "none"}, "notes_on_the_results": {"notes": ["Another cut of this face gives 2.59 J/m², as the mean of its two sides."]}, "run_times": {"this_property": ["The learned potential PET-OMat, first guess at the structure, which DFT may not use (8 atoms): 10 s on 4 vCPUs (AMD EPYC).", "The learned potential PET-OMat, screening and relaxations of candidate slabs, 3 runs (at most 112 atoms): from 24 s (1 face) to 41 s (7 faces) on 16 vCPUs, summing to 92 s.", "r²SCAN relaxation in a fixed cell (24 atoms, 64 k-points, cell with vacuum, 6 steps): 99 s on 4 vCPUs (Intel Xeon 6975P-C).", "r²SCAN relaxation in a fixed cell, 3 runs (cell with vacuum, 6 steps): from 59 s (32 atoms, 48 k-points) to 1.7 min (40 atoms, 32 k-points) on 16 vCPUs (AMD EPYC), summing to 4.2 min.", "r²SCAN single point, 4 runs: from 17 s (8 atoms, 2,160 k-points) to 2.9 min (24 atoms, 144 k-points, cell with vacuum) on 4 vCPUs (Intel Xeon), summing to 6.0 min.", "r²SCAN single point, 3 runs (cell with vacuum): from 60 s (32 atoms, 108 k-points) to 89 s (40 atoms, 72 k-points) on 16 vCPUs (AMD EPYC), summing to 3.9 min.", "Together these used 3.1 vCPU-hours.", "These runs were for 4 cuts of its faces together."]}}